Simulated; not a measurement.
{"formula": "Cs3Au2Br", "space_group": "Immm", "property": "relaxed structure and formation energy", "method": {"name": "r²SCAN", "program": "our DFT code", "known_error": "On alloys and other crystals with few anions or none in our tests, it missed measured formation enthalpies by 0.05 eV per atom and volumes by 1.5% on average. Its competing phases and elements may have used any of our builds. Put on one zero, their energies agreed within 0.13 meV per atom in nine of ten, but about one magnetic run in fifty ended in another state."}, "notes": ["A learned potential took the relaxation's first steps, and DFT finished it. No distortion of lower symmetry was looked for, except any that an order of spins or orbitals brings, so the crystal may be unstable against one.", "The values with spin–orbit coupling rest on a further run, with no atom moved. All the others leave it out. In our tests on six compounds, our DFT code and VASP differed by 0.01 eV per atom on average in the coupling's effect on the formation energy.", "The hull is built from a list of measured and predicted phases of these elements, in the same method. Most of those were relaxed by a learned potential and then loosely by DFT, which in a few left the potential's cell as it was.", "In our tests the cohesive energies of 22 transition metals missed by 0.4 eV per atom on average, and a compound carries its elements' errors in proportion.", "A label such as Cs1 counts that element's sites, in the structure's order.", "The formation energy is relative to bcc Cs, fcc Au and solid Br₂.", "Our list of phases has no other structure of this formula, so none was compared.", "In an intermetallic compound, boride, carbide or silicide of a transition metal, the gap in r²SCAN can be too wide as well as too narrow."], "values": {"formation_energy_eV_per_atom": -0.874, "energy_above_hull_meV_per_atom": 46, "cohesive_energy_eV_per_atom": 2.58, "band_gap_eV": 2.93, "gap_is_direct": false, "least_direct_gap_eV": 3.05, "density_g_per_cm3": 4.98, "volume_Å3_per_atom": 48.47, "magnetic_order": "none", "formation_energy_with_spin_orbit_eV_per_atom": -0.831, "band_gap_with_spin_orbit_eV": 2.88, "least_direct_gap_with_spin_orbit_eV": 2.99, "dimensions_of_bonding": 3, "is_polar": false, "nearest_neighbours_Å": {"Cs–Au": 3.64, "Cs–Br": 3.64}, "neighbours": {"Cs1": "2 Br at 3.64 Å and 4 Au at 3.65 Å", "Cs2": "2 Br at 3.64 Å and 4 Au (2 at 3.64 and 2 at 3.66 Å)", "Au": "6 Cs (2 at 3.64, 2 at 3.65 and 2 at 3.66 Å) [octahedron]", "Br": "6 Cs at 3.64 Å [BrCs₆ octahedron]"}, "lowest_mixture_of_other_formulas": [{"formula": "CsAu", "space_group": "Cmcm", "share_of_atoms": 0.667, "formation_energy_eV_per_atom": -0.366, "structure_is_from": "Alexandria"}, {"formula": "CsBr", "space_group": "Pm-3m", "share_of_atoms": 0.333, "formation_energy_eV_per_atom": -2.027, "structure_is_from": "the Materials Project"}], "energy_above_that_mixture_meV_per_atom": 46}, "structure": {"cell": {"a": 5.147, "b": 7.288, "c": 15.505}, "sites": [["Cs", "2a", 0, 0, 0], ["Cs", "4i", 0, 0, 0.334], ["Au", "4j", 0.5, 0, 0.1666], ["Br", "2d", 0.5, 0, 0.5]], "relaxed_in": "r²SCAN", "before_relaxation": {"source": "a calculated one from the Alexandria database", "space_group": "Immm", "cell": {"a": 5.222, "b": 7.385, "c": 15.726}, "sites": [["Cs", "2a", 0, 0, 0], ["Cs", "4i", 0, 0, 0.3355], ["Au", "4j", 0.5, 0, 0.1666], ["Br", "2d", 0.5, 0, 0.5]]}}, "notes_on_the_results": {"notes": ["The CsAu in the mixture lies 6 meV per atom below a measured form, which is in space group Pm-3m (COD 1517937).", "The relaxed crystal is itself among the listed phases, one from Alexandria.", "No moments survive from a start with parallel spins.", "The band gap is indirect, from the zone-boundary point k = (0.5, 0.5, 0.5) to a point near k = (0, 0.55, 0). The least direct gap lies at the zone-boundary point k = (0.5, 0.5, 0). Here k is in the reciprocal axes of the conventional cell."]}, "run_times": {"relaxation_and_ground_state": ["The learned potential PET-MAD, first guess at the structure, which DFT may not use (6 atoms): 14 s on 4 vCPUs (AMD EPYC).", "Our DFT code, r²SCAN single point, 2 runs (6 atoms): 9 s (24 k-points) and 20 s (48 k-points, spin-polarised) on 4 vCPUs (Intel Xeon).", "Our DFT code, r²SCAN relaxation, 2 runs (6 atoms): 16 s (135 k-points, 2 steps) and 24 s (48 k-points, 5 steps) on 4 vCPUs (Intel Xeon).", "Our DFT code, r²SCAN single point with band energies, 3 runs (6 atoms, 48 k-points): from 11 s (bands at 10 k-points) to 19 s (bands at 61 k-points) on 4 vCPUs (Intel Xeon), summing to 45 s.", "Our DFT code, r²SCAN+SOC single point with band energies (6 atoms, 24 k-points, bands at 9 k-points): 22 s on 4 vCPUs (Intel Xeon).", "Together these used 10 vCPU-minutes."]}}